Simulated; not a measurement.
{"formula": "Y2IrGa3", "space_group": "Cm", "property": "relaxed structure and formation energy", "method": {"name": "r²SCAN", "program": "dft", "known_error": "On alloys and other crystals with few anions or none in our tests, it missed measured formation enthalpies by 0.05 eV per atom and volumes by 1.5% on average. Its competing phases and elements may have used one too. Put on one zero, their energies agreed within 0.13 meV per atom in nine of ten, but about one magnetic run in fifty ended in another state."}, "notes": ["A learned potential took the relaxation's first steps, and DFT finished it. No distortion of lower symmetry was looked for, except any that an order of spins or orbitals brings, so the crystal may be unstable against one.", "The values with spin–orbit coupling rest on a further run, with no atom moved. All the others leave it out.", "The hull is built from a list of measured and predicted phases of these elements, in the same method. Most of those were relaxed by a learned potential and then loosely by DFT, which in a few left the potential's cell as it was.", "In our tests the cohesive energies of 22 transition metals missed by 0.4 eV per atom on average, and a compound carries its elements' errors in proportion.", "The states at the Fermi level are averaged over about 0.1 eV.", "A label such as Y1 counts that element's sites, in the structure's order.", "The formation energy is relative to hcp Y (ferromagnetic in r²SCAN, unlike the real metal; the moments lower it by about 40 meV per atom), fcc Ir and α-Ga.", "Our list of phases has no other structure of this formula, so none was compared."], "structure": {"cell": {"a": 10.404, "b": 4.275, "c": 7.104, "beta": 131.51}, "sites": [["Y", "2a", 0, 0, 0], ["Y", "2a", 0.0975, 0, 0.6061], ["Ir", "2a", 0.3885, 0, 0.6092], ["Ga", "2a", 0.3805, 0, 0.2163], ["Ga", "2a", 0.7039, 0, 0.0017], ["Ga", "2a", 0.7186, 0, 0.4175]], "relaxed_in": "r²SCAN", "before_relaxation": {"source": "a calculated one from the Alexandria database", "space_group": "Cm", "cell": {"a": 10.444, "b": 4.321, "c": 7.101, "beta": 131.27}, "sites": [["Y", "2a", 0, 0, 0], ["Y", "2a", 0.0977, 0, 0.6073], ["Ir", "2a", 0.3886, 0, 0.61], ["Ga", "2a", 0.3816, 0, 0.2163], ["Ga", "2a", 0.7044, 0, 0.0018], ["Ga", "2a", 0.7178, 0, 0.417]]}}, "values": {"formation_energy_eV_per_atom": -0.83, "energy_above_hull_meV_per_atom": 36, "cohesive_energy_eV_per_atom": 4.81, "band_gap_eV": 0.0, "states_at_fermi_level_per_eV_per_atom": 0.56, "unenhanced_sommerfeld_coefficient_mJ_per_K2_per_mol_of_atoms": 1.32, "density_g_per_cm3": 8.13, "volume_Å3_per_atom": 19.72, "magnetic_order": "none", "formation_energy_with_spin_orbit_eV_per_atom": -0.828, "band_gap_with_spin_orbit_eV": 0.0, "states_at_fermi_level_with_spin_orbit_per_eV_per_atom": 0.56, "dimensions_of_bonding": 3, "is_polar": true, "nearest_neighbours_Å": {"Ir–Ga": 2.52, "Ga–Ga": 2.56, "Y–Ga": 3.01}, "neighbours": {"Y1": "9 Ga at 3.01 to 3.32 Å, 3 Ir (2 at 3.06 and 1 at 3.45 Å) and 4 Y (1 at 3.55, 1 at 3.71 and 2 at 3.79 Å)", "Y2": "9 Ga at 3.01 to 3.45 Å, 3 Ir (1 at 3.01 and 2 at 3.06 Å) and 4 Y (1 at 3.55, 1 at 3.71 and 2 at 3.79 Å)", "Ir": "4 Ga (2 at 2.52, 1 at 2.53 and 1 at 2.74 Å) and 6 Y (1 at 3.01, 4 at 3.06 and 1 at 3.45 Å)", "Ga1": "3 Ga (2 at 2.56 and 1 at 2.78 Å), 1 Ir at 2.74 Å and 6 Y at 3.01 to 3.32 Å", "Ga2": "1 Ir at 2.53 Å, 3 Ga (2 at 2.56 and 1 at 2.85 Å) and 6 Y (2 at 3.01, 3 at 3.09 and 1 at 3.45 Å)", "Ga3": "2 Ir at 2.52 Å (116° apart), 2 Ga at 2.78 and 2.85 Å and 6 Y (3 at 3.10, 2 at 3.19 and 1 at 3.22 Å)"}, "lowest_mixture_of_other_formulas": [{"formula": "Y3IrGa5", "space_group": "P-62m", "share_of_atoms": 0.667, "formation_energy_eV_per_atom": -0.837, "structure_is_by_analogy": true}, {"formula": "Y6Ir5Ga7", "space_group": "P6_3/mcm", "share_of_atoms": 0.333, "formation_energy_eV_per_atom": -0.924, "structure_is_by_analogy": true}], "energy_above_that_mixture_meV_per_atom": 36}, "notes_on_the_results": {"notes": ["The relaxed crystal is itself among the listed phases, one from Alexandria.", "No lower state came from starting with parallel or opposed spins."]}, "run_times": {"relaxation_and_ground_state": ["The learned potential PET-MAD, first guess at the structure, which DFT may not use (6 atoms): 11 s on 4 vCPUs (AMD EPYC).", "r²SCAN single point, 8 runs (6 atoms): from 11 s (320 k-points, light settings) to 35 s (768 k-points) on 4 vCPUs (AMD EPYC), summing to 3.1 min.", "r²SCAN single point, 4 runs (12 atoms, spin-polarised, light settings): from 17 s to 29 s (both of those: 144 k-points) on 16 vCPUs (AMD EPYC), summing to 95 s.", "r²SCAN relaxation, 2 runs (6 atoms): 18 s (360 k-points, 6 steps) and 19 s (768 k-points, 4 steps) on 16 vCPUs (AMD EPYC).", "r²SCAN single point with band energies (6 atoms, 384 k-points, bands at 505 k-points): 19 s on 16 vCPUs (AMD EPYC).", "r²SCAN single point with density of states (6 atoms, 196 k-points, 1,568-point k-mesh for the density of states): 10 s on 16 vCPUs (AMD EPYC).", "r²SCAN+SOC single point with density of states (6 atoms, 196 k-points, 1,568-point k-mesh for the density of states): 50 s on 16 vCPUs (AMD EPYC).", "Together these used 69 vCPU-minutes."]}}